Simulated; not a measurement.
{"formula": "CaMgSi", "space_group": "Pnma", "property": "sound and Debye temperature", "units": {"Debye temperature": "K", "longitudinal speed of sound": "km/s", "transverse speed of sound": "km/s"}, "notes": ["The starting structure is a measured one from the Crystallography Open Database, with 12 atoms in the primitive cell.", "A method without structure_from relaxed the crystal itself. Its time sums all of its runs on this crystal, with any search of magnetic orders. A method with structure_from starts from that ground state, whose runs its time leaves out, and so does one with relaxed_again_from, which then relaxes the crystal by its own method. Runs on elements and free atoms, which many crystals share, are mostly left out too. Machines differ, so like runs' times can differ severalfold. K-points are counted before symmetry."], "calculated": {"the local density approximation": [{"method": "LDA, from the elastic constants", "program": "our DFT code", "structure_from": "LDA", "calculation": "Christoffel's equation for sound", "values": {"longitudinal speed of sound": 6.97, "transverse speed of sound": 4.3, "Debye temperature": 507}, "vCPU_hours": 1.2, "longest_run": "Our DFT code, LDA relaxation in a fixed cell for the elastic constants (12 atoms, 1,440 k-points, 4 steps): 60 s on 16 vCPUs (AMD EPYC)"}], "GGAs": [{"method": "AM05, from the elastic constants", "program": "VASP 6.6.1", "structure_from": "AM05", "calculation": "Christoffel's equation for sound", "values": {"longitudinal speed of sound": 6.88, "transverse speed of sound": 4.27, "Debye temperature": 497}}, {"method": "BLYP, from the elastic constants", "program": "our DFT code", "structure_from": "BLYP", "calculation": "Christoffel's equation for sound", "values": {"longitudinal speed of sound": 6.65, "transverse speed of sound": 4.13, "Debye temperature": 472}, "vCPU_hours": 0.96, "longest_run": "Our DFT code, BLYP relaxation in a fixed cell for the elastic constants (12 atoms, 1,080 k-points, 4 steps): 56 s on 16 vCPUs (AMD EPYC)"}, {"method": "PBE, from the elastic constants", "program": "our DFT code", "structure_from": "PBE", "calculation": "Christoffel's equation for sound", "values": {"longitudinal speed of sound": 6.83, "transverse speed of sound": 4.24, "Debye temperature": 489}, "vCPU_hours": 1.3, "longest_run": "Our DFT code, PBE relaxation in a fixed cell for the elastic constants (12 atoms, 1,080 k-points, 4 steps): 72 s on 16 vCPUs (Intel Xeon)"}, {"method": "PBEsol, from the elastic constants", "program": "our DFT code", "structure_from": "PBEsol", "calculation": "Christoffel's equation for sound", "values": {"longitudinal speed of sound": 6.89, "transverse speed of sound": 4.28, "Debye temperature": 498}, "vCPU_hours": 1.3, "longest_run": "Our DFT code, PBEsol relaxation in a fixed cell for the elastic constants (12 atoms, 1,296 k-points, 4 steps): 66 s on 16 vCPUs (AMD EPYC)"}, {"method": "revPBE, from the elastic constants", "program": "our DFT code", "structure_from": "revPBE", "calculation": "Christoffel's equation for sound", "values": {"longitudinal speed of sound": 6.76, "transverse speed of sound": 4.21, "Debye temperature": 481}, "vCPU_hours": 1.7, "longest_run": "Our DFT code, revPBE relaxation in a fixed cell for the elastic constants (12 atoms, 1,080 k-points, 4 steps): 1.8 min on 16 vCPUs (Intel Xeon)"}, {"method": "RPBE, from the elastic constants", "program": "our DFT code", "structure_from": "RPBE", "calculation": "Christoffel's equation for sound", "values": {"longitudinal speed of sound": 6.74, "transverse speed of sound": 4.2, "Debye temperature": 479}, "vCPU_hours": 1.4, "longest_run": "Our DFT code, RPBE relaxation in a fixed cell for the elastic constants (12 atoms, 1,080 k-points, 4 steps): 1.9 min on 16 vCPUs (Intel Xeon)"}], "GGAs with dispersion forces": [{"method": "BEEF-vdW, from the elastic constants", "program": "VASP 6.6.1", "structure_from": "BEEF-vdW", "calculation": "Christoffel's equation for sound", "values": {"longitudinal speed of sound": 6.81, "transverse speed of sound": 4.27, "Debye temperature": 491}}, {"method": "optB86b-vdW, from the elastic constants", "program": "VASP 6.6.1", "structure_from": "optB86b-vdW", "calculation": "Christoffel's equation for sound", "values": {"longitudinal speed of sound": 6.92, "transverse speed of sound": 4.3, "Debye temperature": 499}}, {"method": "optB88-vdW, from the elastic constants", "program": "VASP 6.6.1", "structure_from": "optB88-vdW", "calculation": "Christoffel's equation for sound", "values": {"longitudinal speed of sound": 6.9, "transverse speed of sound": 4.29, "Debye temperature": 497}}, {"method": "PBE+D3, from the elastic constants", "program": "our DFT code", "structure_from": "PBE+D3", "calculation": "Christoffel's equation for sound", "values": {"longitudinal speed of sound": 6.99, "transverse speed of sound": 4.36, "Debye temperature": 510}, "vCPU_hours": 1.3, "longest_run": "Our DFT code, PBE+D3 relaxation in a fixed cell for the elastic constants (12 atoms, 1,296 k-points, 4 steps): 84 s on 16 vCPUs (Intel Xeon)"}, {"method": "rev-vdW-DF2, from the elastic constants", "program": "VASP 6.6.1", "structure_from": "rev-vdW-DF2", "calculation": "Christoffel's equation for sound", "values": {"longitudinal speed of sound": 6.89, "transverse speed of sound": 4.29, "Debye temperature": 497}}, {"method": "revPBE+D3, from the elastic constants", "program": "our DFT code", "structure_from": "revPBE+D3", "calculation": "Christoffel's equation for sound", "values": {"longitudinal speed of sound": 7.03, "transverse speed of sound": 4.41, "Debye temperature": 518}, "vCPU_hours": 1.6, "longest_run": "Our DFT code, revPBE+D3 relaxation in a fixed cell for the elastic constants (12 atoms, 1,440 k-points, 3 steps): 1.8 min on 16 vCPUs (Intel Xeon)"}, {"method": "rVV10, from the elastic constants", "program": "VASP 6.6.1", "structure_from": "rVV10", "calculation": "Christoffel's equation for sound", "values": {"longitudinal speed of sound": 6.81, "transverse speed of sound": 4.22, "Debye temperature": 488}}, {"method": "vdW-DF-cx, from the elastic constants", "program": "VASP 6.6.1", "structure_from": "vdW-DF-cx", "calculation": "Christoffel's equation for sound", "values": {"longitudinal speed of sound": 6.91, "transverse speed of sound": 4.31, "Debye temperature": 500}}, {"method": "vdW-DF2, from the elastic constants", "program": "VASP 6.6.1", "structure_from": "vdW-DF2", "calculation": "Christoffel's equation for sound", "values": {"longitudinal speed of sound": 6.65, "transverse speed of sound": 4.13, "Debye temperature": 472}}, {"method": "vdW-DF3-opt2, from the elastic constants", "program": "VASP 6.6.1", "structure_from": "vdW-DF3-opt2", "calculation": "Christoffel's equation for sound", "values": {"longitudinal speed of sound": 6.91, "transverse speed of sound": 4.29, "Debye temperature": 499}}], "meta-GGAs": [{"method": "LAK, from the elastic constants", "program": "VASP 6.6.1", "structure_from": "LAK", "calculation": "Christoffel's equation for sound", "values": {"longitudinal speed of sound": 7.29, "transverse speed of sound": 4.57, "Debye temperature": 529}}, {"method": "MS2, from the elastic constants", "program": "VASP 6.6.1", "structure_from": "MS2", "calculation": "Christoffel's equation for sound", "values": {"longitudinal speed of sound": 7.16, "transverse speed of sound": 4.49, "Debye temperature": 519}}, {"method": "OFR2, from the elastic constants", "program": "VASP 6.6.1", "structure_from": "OFR2", "calculation": "Christoffel's equation for sound", "values": {"longitudinal speed of sound": 7.04, "transverse speed of sound": 4.38, "Debye temperature": 509}}, {"method": "revTPSS, from the elastic constants", "program": "VASP 6.6.1", "structure_from": "revTPSS", "calculation": "Christoffel's equation for sound", "values": {"longitudinal speed of sound": 6.92, "transverse speed of sound": 4.33, "Debye temperature": 500}}, {"method": "r²SCAN+D3, from the elastic constants", "program": "our DFT code", "structure_from": "r²SCAN+D3", "calculation": "Christoffel's equation for sound", "values": {"longitudinal speed of sound": 7.16, "transverse speed of sound": 4.5, "Debye temperature": 522}, "vCPU_hours": 2.1, "longest_run": "Our DFT code, r²SCAN+D3 relaxation in a fixed cell for the elastic constants (12 atoms, 1,215 k-points, 3 steps): 1.8 min on 16 vCPUs (Intel Xeon)"}, {"method": "r²SCAN+D4, from the elastic constants", "program": "our DFT code", "structure_from": "r²SCAN+D4", "calculation": "Christoffel's equation for sound", "values": {"longitudinal speed of sound": 7.11, "transverse speed of sound": 4.46, "Debye temperature": 515}, "vCPU_hours": 3.0, "longest_run": "Our DFT code, r²SCAN+D4 relaxation in a fixed cell for the elastic constants (12 atoms, 1,215 k-points, 4 steps): 3.0 min on 16 vCPUs (Intel Xeon)"}, {"method": "r²SCAN+rVV10, from the elastic constants", "program": "our DFT code", "structure_from": "r²SCAN+rVV10", "calculation": "Christoffel's equation for sound", "values": {"longitudinal speed of sound": 7.11, "transverse speed of sound": 4.46, "Debye temperature": 515}, "vCPU_hours": 2.4, "longest_run": "Our DFT code, r²SCAN+rVV10 relaxation in a fixed cell for the elastic constants (12 atoms, 1,215 k-points, 3 steps): 1.9 min on 16 vCPUs (Intel Xeon)"}, {"method": "r²SCAN, from the elastic constants", "program": "our DFT code", "structure_from": "r²SCAN", "calculation": "Christoffel's equation for sound", "values": {"longitudinal speed of sound": 7.07, "transverse speed of sound": 4.44, "Debye temperature": 511}, "vCPU_hours": 2.2, "longest_run": "Our DFT code, r²SCAN relaxation in a fixed cell for the elastic constants (12 atoms, 1,080 k-points, 3 steps): 2.0 min on 16 vCPUs (Intel Xeon)"}, {"method": "r²SCAN, from the elastic constants", "program": "VASP 6.6.1", "structure_from": "r²SCAN", "calculation": "Christoffel's equation for sound", "values": {"longitudinal speed of sound": 7.09, "transverse speed of sound": 4.45, "Debye temperature": 513}}, {"method": "SCAN, from the elastic constants", "program": "VASP 6.6.1", "structure_from": "SCAN", "calculation": "Christoffel's equation for sound", "values": {"longitudinal speed of sound": 7.11, "transverse speed of sound": 4.46, "Debye temperature": 516}}], "hybrid functionals": [{"method": "B3LYP, from the polycrystal's moduli", "program": "our DFT code", "structure_from": "B3LYP", "calculation": "small strains in a hybrid", "caution": "Some of these results are doubtful; see the notes after them.", "values": {"Debye temperature": 496}, "vCPU_hours": 0.98, "longest_run": "Our DFT code, B3LYP relaxation in a fixed cell for the elastic constants (12 atoms, 45 k-points, 3 steps): 60 s on 16 vCPUs (Intel Xeon)", "notes_on_the_results": {"notes": ["Our DFT code strained the relaxed crystal in B3LYP. Its stresses aren't corrected for its coarse k-mesh, since r²SCAN's gap is so narrow that a strain may close it."]}}, {"method": "HSE06+D3, from the polycrystal's moduli", "program": "our DFT code", "structure_from": "HSE06+D3", "calculation": "small strains in HSE06", "notes": ["Our DFT code strained the relaxed crystal in HSE06+D3. Its stresses are corrected for a coarse k-mesh by runs of r²SCAN+rVV10.", "Those differ slightly, which adds to the error of any difference between the runs, and can by itself fail a check."], "values": {"Debye temperature": 541}, "vCPU_hours": 6.6, "longest_run": "Our DFT code, r²SCAN+rVV10 relaxation in a fixed cell for the elastic constants (12 atoms, 728 k-points, 4 steps): 2.7 min on 16 vCPUs (Intel Xeon)", "notes_on_the_results": {"notes": ["With 72 k-points on the coarse mesh in place of 54, the bulk and shear moduli are 59.2 and 50.0 GPa, and single strains' stiffnesses move by up to 2%."]}}, {"method": "HSE06, from the polycrystal's moduli", "program": "our DFT code", "structure_from": "HSE06", "calculation": "small strains in HSE06", "notes": ["Our DFT code strained the relaxed crystal in HSE06. Its stresses aren't corrected for its coarse k-mesh, since r²SCAN may not hold this insulator's state."], "values": {"Debye temperature": 510}, "vCPU_hours": 0.9, "longest_run": "Our DFT code, HSE06 relaxation in a fixed cell for the elastic constants (12 atoms, 45 k-points, 3 steps): 59 s on 16 vCPUs (Intel Xeon)"}, {"method": "HSEsol, from the polycrystal's moduli", "program": "our DFT code", "structure_from": "HSEsol", "calculation": "small strains in a hybrid", "caution": "Some of these results are doubtful; see the notes after them.", "values": {"Debye temperature": 517}, "vCPU_hours": 6.1, "longest_run": "Our DFT code, HSEsol relaxation in a fixed cell for the elastic constants (12 atoms, 45 k-points, 5 steps): 5.2 min on 16 vCPUs (Intel Xeon)", "notes_on_the_results": {"notes": ["Our DFT code strained the relaxed crystal in HSEsol. Its stresses aren't corrected for its coarse k-mesh, since r²SCAN's gap is so narrow that a strain may close it."]}}, {"method": "PBE0, from the polycrystal's moduli", "program": "our DFT code", "structure_from": "PBE0", "calculation": "small strains in a hybrid", "caution": "Some of these results are doubtful; see the notes after them.", "values": {"Debye temperature": 514}, "vCPU_hours": 0.84, "longest_run": "Our DFT code, PBE0 relaxation in a fixed cell for the elastic constants (12 atoms, 45 k-points, 3 steps): 41 s on 16 vCPUs (Intel Xeon)", "notes_on_the_results": {"notes": ["Our DFT code strained the relaxed crystal in PBE0. Its stresses aren't corrected for its coarse k-mesh, since r²SCAN's gap is so narrow that a strain may close it."]}}, {"method": "r²SCAN0, from the polycrystal's moduli", "program": "our DFT code", "structure_from": "r²SCAN0", "calculation": "small strains in a hybrid", "caution": "Some of these results are doubtful; see the notes after them.", "values": {"Debye temperature": 522}, "vCPU_hours": 1.1, "longest_run": "Our DFT code, r²SCAN0 relaxation in a fixed cell for the elastic constants (12 atoms, 45 k-points, 3 steps): 50 s on 16 vCPUs (AMD EPYC)", "notes_on_the_results": {"notes": ["Our DFT code strained the relaxed crystal in r²SCAN0. Its stresses aren't corrected for its coarse k-mesh, since r²SCAN's gap is so narrow that a strain may close it."]}}, {"method": "r²SCANh, from the polycrystal's moduli", "program": "our DFT code", "structure_from": "r²SCANh", "calculation": "small strains in a hybrid", "caution": "Some of these results are doubtful; see the notes after them.", "values": {"Debye temperature": 516}, "vCPU_hours": 1.2, "longest_run": "Our DFT code, r²SCANh relaxation in a fixed cell for the elastic constants (12 atoms, 45 k-points, 3 steps): 61 s on 16 vCPUs (Intel Xeon)", "notes_on_the_results": {"notes": ["Our DFT code strained the relaxed crystal in r²SCANh. Its stresses aren't corrected for its coarse k-mesh, since r²SCAN's gap is so narrow that a strain may close it."]}}]}}